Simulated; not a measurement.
{"title": "SiH₂Cl* + H* → SiH₂* + HCl(g), at two bonded surface atoms (Si–SiH₂Cl and Si–H) on otherwise H-covered Si(110)", "sort": "elimination from an adsorbed fragment", "process": "epitaxy on Si from the vapour, or its doping, pretreatment or contamination", "equation": "SiH₂Cl* + H* → SiH₂* + HCl(g)", "surface": "H-covered Si(110): unreconstructed. Each dangling bond bears H, except at the reacting site. The site is two bonded surface atoms (Si and Si), of which the first bears SiH₂Cl and the second H. In the equation, * marks a group on the surface.", "series": [{"series": "elimination from an adsorbed fragment, as the face changes (reaction: SiH₂Cl* + H* → SiH₂* + HCl(g); crystal: Si; cover of the other sites: H)", "what_changes": "the face", "here": "(110), at two bonded surface atoms (Si–SiH₂Cl and Si–H)"}, {"series": "elimination from an adsorbed fragment, as the reaction changes (crystal: Si; face: (110); cover of the other sites: H; site: two bonded surface atoms)", "what_changes": "the reaction", "here": "SiH₂Cl* + H* → SiH₂* + HCl(g), at two bonded surface atoms (Si–SiH₂Cl and Si–H)"}, {"series": "elimination from an adsorbed fragment, as the crystal changes (reaction: SiH₂Cl* + H* → SiH₂* + HCl(g); face: (110); cover of the other sites: H; site: two bonded surface atoms)", "what_changes": "the crystal", "here": "Si, at two bonded surface atoms (Si–SiH₂Cl and Si–H)"}, {"series": "elimination from an adsorbed fragment, as the site's atoms change (reaction: SiH₂Cl* + H* → SiH₂* + HCl(g); crystal: Si; face: (110); cover of the other sites: H; site: two bonded surface atoms)", "what_changes": "the site's atoms", "here": "at two bonded surface atoms (Si–SiH₂Cl and Si–H)"}], "method": {"slab": "The slab has 5 atomic layers, and was built at the bulk's r²SCAN+rVV10 lattice constants. Its lowest layer is held, as is the underside's ending of H. The top's reconstruction and cover were chosen, and weren't tested against others. For this record DFT relaxed all but the 24 held atoms of the slab's 87 (Si₆₁H₂₅Cl), in a periodic cell of 11.53 by 10.87 Å at 90° (1.25 nm²) that is 25 Å high.", "dft": "Plane-wave PAW DFT in our DFT code, with a cutoff of 510 eV (around which the plane waves fade out), a 2×2 mesh of k-points shifted from Γ by 0.5 and 0.5 of a step, Gaussian smearing of 0.02 eV and a dipole correction. Each gas is one molecule in a box, at the same cutoff. Structures were converged on r²SCAN+rVV10's own forces, to 0.03 eV/Å unless a doubt says otherwise, by our optimiser, in which a learned potential only chooses the next point. Each energy is then a single point with a search for lower electronic states, magnetic ones included. The values in HSE06-D3(BJ), rev-vdW-DF2, RPBE and ωB97M-V are such single points on r²SCAN+rVV10's structures, and not those methods' own minima or saddles. RPBE has no dispersion term, so can put a state that dispersion binds, as it does a large adsorbed molecule, far too high.", "search": "Paths were searched with the potential PET-MAD (PET-MAD-S 1.6, learned from r²SCAN without spin), with D3(BJ) added. From 2 choices of reacting atoms it relaxed 96 poses with the bonds half made, tried to climb from 3 of them to saddles, and drove the bonds from 10 other starts, and found 9 paths, repeats included. The choices were of these sorts: the group's Cl leaves with the other site's H; the group's Cl leaves with the other site's H, and its Si atom bonds to that site. 2 of the lowest paths were then tried in DFT. The record gives one that runs downhill from the gas if there is one, and otherwise the lowest, preferring those without side reactions. Each saddle has a negative curvature in DFT, and was followed down on both sides. A lower path, or another reaction altogether, may exist.", "clusters": "A value “on a cluster” is the slab's in ωB97M-V, plus the named method's less ωB97M-V's on H11ClSi5, which is cut from each structure around the reacting atoms, with H on its 7 cut bonds. A gas is its own cluster. Those runs are our DFT code's, all-electron and scalar-relativistic, with the functionals in x2c-TZVPPall with added diffuse functions, and with no counterpoise correction. CCSD(T) is on restricted Hartree–Fock orbitals, with a frozen core and frozen natural orbitals, in x2c-TZVPPall, and MP2 adds the step to x2c-QZVPPall with diffuse functions, without extrapolating. Whatever the cluster leaves out, such as most of a molecule's binding by dispersion, stays the hybrid's. As a test of the cut, the change from r²SCAN+rVV10 to ωB97M-V in the barrier differs by 0.03 eV between cluster and slab, or 1% of that value.", "zero_point_terms": "They are harmonic, from the vibrations of 10 atoms at and around the reacting bonds, with all the others held. Each is for r²SCAN+rVV10's own states, and needn't suit a method whose value is between others."}, "known_errors": ["This sort of step hasn't been checked against measurements. Where 17 of our saddles' energies from the gas were set against experiments, mostly for small molecules on silicon and metals, r²SCAN+rVV10 was off by 0.38 eV on average (70% of their mean size), and too low in 16. On the same structures the error was 0.30 eV (55%) in rev-vdW-DF2, 0.28 eV (51%) in RPBE.", "In 94 random steps of this kind, a second search with two to four times the tries found a path more than 0.1 eV lower, or one with no barrier, in 6, where barriers averaged 1.0 eV. Six slower ones hadn't ended, and neither search can find a mechanism that wasn't among its routes.", "On our structures, mostly of non-metals, VASP's single points repeated 133 of r²SCAN+rVV10's barriers to 0.008 eV on average (1% of their mean size), and 159 reaction energies to 0.012 eV (1%). A finer k-mesh moved such values by under 0.01 eV on average (under 1%), and by 0.17 eV at most.", "Energies are electronic ones, extrapolated to no smearing, with no zero-point, thermal or entropy terms and no spin–orbit coupling. They hold for this slab and coverage, and the slab's size wasn't varied for this case."], "doubts": ["Some of these results are doubtful; see the notes after them."], "reacting_bonds": {"site_and_mechanism": "the group's Cl leaves with the other site's H, and its Si atom bonds to that site", "bonds_to_form": ["Cl85–H83", "Si84–Si2"], "bonds_to_break": ["Si84–Cl85", "Si2–H83"]}, "outcome": "One saddle was found on the path.", "values": [{"quantity": "barrier", "definition": "The energy of the saddle less that of the surface before the step.", "eV": {"r²SCAN+rVV10": 2.81, "CCSD(T) on a cluster": 3.24, "HSE06-D3(BJ)": 2.88, "rev-vdW-DF2": 2.69, "RPBE": 2.68, "ωB97M-V": 3.22}, "agreement": "The slab's 4 methods with dispersion span 0.53 eV, or 19% of r²SCAN+rVV10's value.", "zero_point_term_to_add_eV": {"r²SCAN+rVV10": -0.11}}, {"quantity": "reverse barrier", "definition": "The energy of the saddle less that of the path's end.", "eV": {"r²SCAN+rVV10": 0.53, "CCSD(T) on a cluster": 0.81, "HSE06-D3(BJ)": 0.59, "rev-vdW-DF2": 0.49, "RPBE": 0.58, "ωB97M-V": 0.75}, "agreement": "The slab's 4 methods with dispersion span 0.26 eV, or 49% of r²SCAN+rVV10's value.", "zero_point_term_to_add_eV": {"r²SCAN+rVV10": -0.06}}, {"quantity": "reaction energy", "definition": "The energy of the products apart less that of the surface before the step. It's negative where the step releases energy. The surface after was relaxed from this path's end, and may not be in its lowest form.", "eV": {"r²SCAN+rVV10": 2.48, "CCSD(T) on a cluster": 2.59, "HSE06-D3(BJ)": 2.52, "rev-vdW-DF2": 2.39, "RPBE": 2.04, "ωB97M-V": 2.65}, "agreement": "The slab's 4 methods with dispersion agree on the sign, and span 0.26 eV, or 10% of r²SCAN+rVV10's value. RPBE, without dispersion, has the same sign as r²SCAN+rVV10.", "zero_point_term_to_add_eV": {"r²SCAN+rVV10": -0.09}}, {"quantity": "reaction energy before anything leaves", "definition": "The energy of the path's end less that of the surface before the step.", "eV": {"r²SCAN+rVV10": 2.28, "CCSD(T) on a cluster": 2.42, "HSE06-D3(BJ)": 2.29, "rev-vdW-DF2": 2.2, "RPBE": 2.09, "ωB97M-V": 2.47}, "agreement": "The slab's 4 methods with dispersion agree on the sign, and span 0.27 eV, or 12% of r²SCAN+rVV10's value. RPBE, without dispersion, has the same sign as r²SCAN+rVV10.", "zero_point_term_to_add_eV": {"r²SCAN+rVV10": -0.06}}, {"quantity": "desorption energy of what leaves", "definition": "The energy of the products apart less that of the path's end. It includes the surface's relaxation afterwards, and no barrier to it was searched for.", "eV": {"r²SCAN+rVV10": 0.2, "CCSD(T) on a cluster": 0.16, "HSE06-D3(BJ)": 0.23, "rev-vdW-DF2": 0.19, "RPBE": -0.05, "ωB97M-V": 0.18}, "agreement": "The slab's 4 methods with dispersion agree on the sign, and span 0.05 eV, or 25% of r²SCAN+rVV10's value. RPBE, without dispersion, has the opposite sign to r²SCAN+rVV10.", "zero_point_term_to_add_eV": {"r²SCAN+rVV10": -0.03}}], "rate_constants": {"about": "log₁₀ of rates in s⁻¹ over one saddle at one site, by harmonic transition-state theory. Each takes its method's energies, and r²SCAN+rVV10's quantum vibrations of the atoms that the zero-point terms cover, with those under 50 cm⁻¹ raised to that. The spread is that of the methods with dispersion. It isn't the whole error, since tunnelling, other paths, anharmonic motion and the other atoms' entropy are left out. None is given where a barrier is too low for the theory, or from a molecule that the method binds by under 3kT. They haven't been checked against measurements, and aren't rates of growth or etching.", "tables": [{"of": "From the surface before the step over the saddle.", "rates": [{"celsius": 400, "log10_per_second": {"r²SCAN+rVV10": -7.2, "CCSD(T) on a cluster": -10.3, "HSE06-D3(BJ)": -7.7, "rev-vdW-DF2": -6.2, "RPBE": -6.1, "ωB97M-V": -10.2}, "spread_in_decades": 4.1}, {"celsius": 600, "log10_per_second": {"r²SCAN+rVV10": -2.4, "CCSD(T) on a cluster": -4.9, "HSE06-D3(BJ)": -2.8, "rev-vdW-DF2": -1.7, "RPBE": -1.6, "ωB97M-V": -4.8}, "spread_in_decades": 3.2}, {"celsius": 800, "log10_per_second": {"r²SCAN+rVV10": 0.5, "CCSD(T) on a cluster": -1.5, "HSE06-D3(BJ)": 0.2, "rev-vdW-DF2": 1.1, "RPBE": 1.2, "ωB97M-V": -1.4}, "spread_in_decades": 2.6}, {"celsius": 1000, "log10_per_second": {"r²SCAN+rVV10": 2.6, "CCSD(T) on a cluster": 0.9, "HSE06-D3(BJ)": 2.3, "rev-vdW-DF2": 3.1, "RPBE": 3.1, "ωB97M-V": 1.0}, "spread_in_decades": 2.2}]}, {"of": "Backwards from the path's end over the saddle. The molecule can desorb instead, so this doesn't rank gases by how readily they react.", "rates": [{"celsius": 400, "log10_per_second": {"r²SCAN+rVV10": null, "CCSD(T) on a cluster": null, "HSE06-D3(BJ)": 7.9, "rev-vdW-DF2": null, "RPBE": null, "ωB97M-V": null}}]}]}, "states": {"about": "All of these are r²SCAN+rVV10's, unless a key names another method. An atom's number is its place in the cell, and a bonded neighbour is any atom within about 1.3 times the sum of the covalent radii, which at a saddle can be a mere contact. Energies count from the surface before the step, with any arriving gas far away. An imaginary wavenumber is from DFT's curvature along a direction that the optimiser's model gave, so its size is a lower limit. Stiff vibrations are the harmonic ones above 1300 cm⁻¹, of the atoms around the reacting bonds alone. Bader's charges are left out where their basins were doubtful, and on a slab with covalent bonds between like atoms, where their signs can mislead. Löwdin's are on another scale, and are too positive by the electrons that their orbitals miss, as their mean shows. A slab's gap and edges are those of the whole thin slab at its k-points, surface states and underside included, so they aren't the material's own. Those points omit Γ, so they can overstate even the slab's gap, and serve only to compare states. Where a molecule has no bound empty level, its LUMO is a state of its box. The dipole is the whole cell's, and is positive where its positive end is on top.", "in_order": [{"state": "the surface before the step", "is": "a minimum", "energy_eV": 0.0, "lengths_Å": {"Cl85–H83": 3.23, "Si84–Si2": 3.82, "Si84–Cl85": 2.07, "Si2–H83": 1.49}, "stiff_vibrations_per_cm": [2151, 2167, 2211, 2243], "bonded_neighbours_Å": {"Si2": "H83 1.49, Si4 2.35, Si14 2.35, Si5 2.35", "H83": "Si2 1.49", "Si84": "H87 1.48, H86 1.48, Cl85 2.07, Si5 2.36", "Cl85": "Si84 2.07"}, "loewdin_charges_e": {"Si2": 0.15, "H83": -0.04, "Si84": 0.63, "Cl85": -0.25, "mean of all atoms": 0.04}, "gap_eV": {"r²SCAN+rVV10": 2.04, "HSE06-D3(BJ)": 2.48}, "band_edges_from_the_vacuum_eV": {"r²SCAN+rVV10": {"highest_filled": -5.53, "lowest_empty": -3.48}, "HSE06-D3(BJ)": {"highest_filled": -5.77, "lowest_empty": -3.29}}, "dipole_e_Å": -0.17}, {"state": "the path's start", "is": "a minimum", "energy_eV": 0.0, "lengths_Å": {"Cl85–H83": 3.29, "Si84–Si2": 3.79, "Si84–Cl85": 2.07, "Si2–H83": 1.49}}, {"state": "the saddle", "is": "a saddle", "energy_eV": 2.81, "lengths_Å": {"Cl85–H83": 1.74, "Si84–Si2": 2.45, "Si84–Cl85": 2.72, "Si2–H83": 1.82}, "angles_deg": {"Si84–Cl85–H83": 40, "Si2–H83–Cl85": 167, "Cl85–Si84–Si2": 86, "H83–Si2–Si84": 47}, "imaginary_wavenumber_per_cm": 630, "stiff_vibrations_per_cm": [2166, 2247, 2290], "bonded_neighbours_Å": {"Si2": "H83 1.82, Si14 2.33, Si5 2.34, Si4 2.35, Si84 2.45", "H83": "Si84 1.78, Si2 1.82", "Si84": "H87 1.47, H86 1.47, H83 1.78, Si5 2.36, Si2 2.45, Cl85 2.72", "Cl85": "Si84 2.72"}, "loewdin_charges_e": {"Si2": 0.08, "H83": 0.1, "Si84": 0.62, "Cl85": -0.47, "mean of all atoms": 0.04}, "gap_eV": {"r²SCAN+rVV10": 1.94, "HSE06-D3(BJ)": 2.38}, "dipole_e_Å": -0.41}, {"state": "the path's end", "is": "a minimum", "energy_eV": 2.28, "lengths_Å": {"Cl85–H83": 1.3, "Si84–Si2": 2.36, "Si84–Cl85": 3.63, "Si2–H83": 2.8}, "stiff_vibrations_per_cm": [2157, 2205, 2234, 2658], "bonded_neighbours_Å": {"Si2": "Si14 2.34, Si4 2.35, Si5 2.35, Si84 2.36", "H83": "Cl85 1.30", "Si84": "H87 1.48, H86 1.48, Si5 2.31, Si2 2.36", "Cl85": "H83 1.30"}, "loewdin_charges_e": {"Si2": -0.07, "H83": 0.23, "Si84": 0.36, "Cl85": -0.2, "mean of all atoms": 0.04}, "gap_eV": {"r²SCAN+rVV10": 1.92, "HSE06-D3(BJ)": 2.35}, "dipole_e_Å": -0.15}, {"state": "the surface after the step", "is": "a minimum", "lengths_Å": {"Si84–Si2": 2.33}, "stiff_vibrations_per_cm": [2153, 2193, 2221], "bonded_neighbours_Å": {"Si2": "Si14 2.33, Si84 2.33, Si5 2.34, Si4 2.34", "Si84": "H87 1.48, H86 1.48, Si5 2.33, Si2 2.33"}, "loewdin_charges_e": {"Si2": -0.04, "Si84": 0.36, "mean of all atoms": 0.04}, "gap_eV": {"r²SCAN+rVV10": 1.91, "HSE06-D3(BJ)": 2.34}, "band_edges_from_the_vacuum_eV": {"r²SCAN+rVV10": {"highest_filled": -5.09, "lowest_empty": -3.18}, "HSE06-D3(BJ)": {"highest_filled": -5.31, "lowest_empty": -2.98}}, "dipole_e_Å": 0.05}, {"state": "the leaving gas", "is": "a molecule of HCl", "lengths_Å": {"Cl85–H83": 1.28}, "stiff_vibrations_per_cm": [2971], "bonded_neighbours_Å": {"H83": "Cl85 1.28", "Cl85": "H83 1.28"}, "loewdin_charges_e": {"H83": 0.28, "Cl85": -0.19, "mean of all atoms": 0.05}, "homo_lumo_gap_eV": {"r²SCAN+rVV10": 7.77, "HSE06-D3(BJ)": 8.29}}]}, "structures": {"about": "Positions in Å of the reacting groups and the atoms that hold them, with the vacuum along +z. The slab is periodic in its plane, so two bonded atoms may be printed a cell apart. The minima and saddles are r²SCAN+rVV10's.", "the path's start": "Si2 3.84 1.36 14.88; Si4 1.92 2.71 14.88; Si5 5.77 2.71 14.91; Si14 3.85 0.00 12.97; H83 3.85 0.47 16.08; Si84 5.88 3.72 17.03; Cl85 4.39 2.91 18.22; H86 7.18 3.37 17.67; H87 5.70 5.19 17.08", "the saddle": "Si2 3.88 1.46 14.69; Si4 1.92 2.74 14.82; Si5 5.82 2.76 14.88; Si14 3.83 -0.10 12.96; H83 3.67 0.77 16.36; Si84 4.78 2.07 16.88; Cl85 3.10 0.19 17.90; H86 5.81 1.32 17.63; H87 3.92 3.03 17.60", "the path's end": "Si2 3.84 1.38 14.83; Si4 1.93 2.74 14.83; Si5 5.78 2.71 14.78; Si14 3.84 -0.08 13.00; H83 2.92 0.32 17.24; Si84 4.85 2.13 16.82; Cl85 2.36 -0.02 18.36; H86 5.73 1.31 17.68; H87 3.93 2.98 17.60"}, "notes_on_the_results": {"doubts": ["Another proposed path, which might be lower, came to nothing in DFT. The path has a hump, at which no saddle was found."]}, "run_times": ["relaxations with the learned potential PET-MAD and D3(BJ) (87 atoms): 29 s on 8 vCPUs (AMD EPYC).", "search for the step's paths with the learned potential PET-MAD and D3(BJ) (87 atoms): 1,153 s on 16 vCPUs (AMD EPYC).", "r²SCAN+rVV10 relaxation in our DFT code, with the learned potential PET-MAD choosing the steps, 2 runs (85 to 87 atoms): 38 to 141 s each on 16 vCPUs (AMD EPYC, Intel Xeon).", "r²SCAN+rVV10 single point in our DFT code, with a search for lower electronic states, 6 runs (85 to 87 atoms): 69 to 219 s each on 16 vCPUs (AMD EPYC).", "r²SCAN+rVV10 search for saddles and their ends in our DFT code, with the learned potential PET-MAD choosing the steps (87 atoms): 5,676 s on 16 vCPUs (AMD EPYC).", "r²SCAN+rVV10 relaxation of a molecule in our DFT code, with the learned potential PET-MAD choosing the steps (2 atoms): 12 s on 8 vCPUs (AMD EPYC).", "r²SCAN+rVV10 single point of a molecule in our DFT code, with a search for lower electronic states (2 atoms): 13 s on 8 vCPUs (AMD EPYC).", "rev-vdW-DF2 single point of a molecule in our DFT code, with a search for lower electronic states (2 atoms): 10 s on 8 vCPUs (AMD EPYC).", "RPBE single point of a molecule in our DFT code, with a search for lower electronic states (2 atoms): 5 s on 8 vCPUs (AMD EPYC).", "HSE06-D3(BJ) single point of a molecule in our DFT code, with a search for lower electronic states (2 atoms): 10 s on 8 vCPUs (AMD EPYC).", "ωB97M-V single point of a molecule in our DFT code, with a search for lower electronic states (2 atoms): 21 s on 8 vCPUs (AMD EPYC).", "rev-vdW-DF2 single point in our DFT code, with a search for lower electronic states (87 atoms): 34 s on 16 vCPUs (AMD EPYC).", "RPBE single point in our DFT code, with a search for lower electronic states (87 atoms): 28 s on 16 vCPUs (AMD EPYC).", "HSE06-D3(BJ) single point in our DFT code, with a search for lower electronic states (87 atoms): 17 s on one H200.", "ωB97M-V single point in our DFT code, with a search for lower electronic states (87 atoms): 37 s on one H200.", "rev-vdW-DF2 single points on 3 structures in our DFT code, with a search for lower electronic states (87 atoms): 152 s on 16 vCPUs (AMD EPYC).", "RPBE single points on 3 structures in our DFT code, with a search for lower electronic states (87 atoms): 154 s on 16 vCPUs (Intel Xeon).", "HSE06-D3(BJ) single points on 3 structures in our DFT code, with a search for lower electronic states (87 atoms): 35 s on one H200.", "ωB97M-V single points on 3 structures in our DFT code, with a search for lower electronic states (87 atoms): 95 s on one H200.", "r²SCAN+rVV10 force constants by finite differences in our DFT code, 4 runs (85 to 87 atoms): 308 to 608 s each on 16 vCPUs (AMD EPYC).", "r²SCAN+rVV10 force constants by finite differences in our DFT code (2 atoms): 19 s on 8 vCPUs (AMD EPYC).", "single points of a molecule or a capped cluster in HSE06-D3(BJ), ωB97M-V, r²SCAN+rVV10, in a triple-zeta basis, in our DFT code, 5 runs (2 to 17 atoms): 4 to 10 s each on 8 vCPUs (AMD EPYC).", "CCSD(T) of a molecule or a capped cluster in a triple-zeta basis, with MP2 in a quadruple-zeta one, in our DFT code, 3 runs (17 atoms): 41 to 56 s each on 16 vCPUs (AMD EPYC).", "CCSD(T) of a molecule or a capped cluster in a triple-zeta basis, with MP2 in a quadruple-zeta one, in our DFT code, 2 runs (2 to 15 atoms): 3 to 35 s each on 8 vCPUs (AMD EPYC)."]}